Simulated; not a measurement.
{"formula": "Rb2NaNpO4", "space_group": "P2/m", "property": "relaxed structure and formation energy", "method": {"name": "r²SCAN+U (U = 1 eV on Np)", "program": "dft", "known_error": "On 18 oxides and halides of Np and Pu in our tests, each left out of the fit of its elements' energies, it missed measured formation enthalpies by 0.04 eV per atom on average, but, partly against estimated enthalpies, it put some halides 0.05 to 0.27 too low."}, "notes": ["A learned potential took the relaxation's first steps, and DFT finished it. No distortion of lower symmetry was looked for, except any that an order of spins or orbitals brings, so the crystal may be unstable against one.", "The values with spin–orbit coupling rest on a further run, with no atom moved and the spins started along c. All the others leave it out.", "The hull is built from a list of measured and predicted phases of these elements, in the same method. Most of those were relaxed by a learned potential and then loosely by DFT, which in a few left the potential's cell as it was.", "The energies of the metals with a U, and of O₂, F₂ and Cl₂, each have a shift that is fitted to measured formation enthalpies.", "A label such as Rb1 counts that element's sites, in the structure's order.", "The formation energy is relative to bcc Rb, bcc Na, Np's fitted energy and O₂'s fitted energy.", "Our list of phases has no other structure of this formula, so none was compared.", "The moments on neptunium are the spins alone, without the orbital moment, which opposes the spin and is usually as large or larger. The real moments on neptunium, and their order, may be quite different, or they may vanish.", "Neptunium has no stable isotope, so this crystal is radioactive.", "The formation energy isn't corrected for spin–orbit coupling.", "In our tests on NpO₂ and PuO₂, the gap in r²SCAN+U was 0.9 to 1.4 eV too narrow (against the measured gaps in McCleskey et al., J. Appl. Phys. 113, 013515, 2013).", "With spin–orbit coupling a gap in r²SCAN+U is usually too narrow, so it needn't be nearer the real one than the gap without.", "r²SCAN+U can choose the wrong magnetic order, or give one to a crystal that really has none."], "caution": "Some of these results are doubtful; see the notes after them.", "structure": {"cell": {"a": 5.995, "b": 3.571, "c": 6.732, "beta": 107.48}, "sites": [["Rb", "1a", 0, 0, 0], ["Rb", "1e", 0.5, 0.5, 0], ["Na", "1f", 0, 0.5, 0.5], ["Np", "1g", 0.5, 0, 0.5], ["O", "2m", 0.2864, 0, 0.6751], ["O", "2n", 0.2929, 0.5, 0.317]], "relaxed_in": "r²SCAN+U (U = 1 eV on Np)", "before_relaxation": {"source": "a calculated one from the Alexandria database", "space_group": "P2/m", "cell": {"a": 6.109, "b": 3.571, "c": 6.802, "beta": 107.92}, "sites": [["Rb", "1a", 0, 0, 0], ["Rb", "1e", 0.5, 0.5, 0], ["Na", "1f", 0, 0.5, 0.5], ["Np", "1g", 0.5, 0, 0.5], ["O", "2m", 0.2884, 0, 0.6746], ["O", "2n", 0.2984, 0.5, 0.318]]}}, "values": {"formation_energy_eV_per_atom": -2.428, "energy_above_hull_meV_per_atom": 0, "band_gap_eV": 1.92, "gap_is_direct": false, "least_direct_gap_eV": 1.95, "density_g_per_cm3": 5.98, "volume_Å3_per_atom": 17.18, "magnetic_order": "ferromagnetic", "kind_of_order_is_decided_in_this_method": false, "net_moment_μB_per_formula_unit": 2.0, "band_gap_with_spin_orbit_eV": 1.75, "dimensions_of_bonding": 3, "is_polar": false, "nearest_neighbours_Å": {"Np–O": 1.98, "Na–O": 2.43, "Rb–O": 2.77}, "neighbours": {"Rb1": "6 O (4 at 2.93 and 2 at 3.16 Å) [RbO₆ octahedron, angles 75 to 105°]", "Rb2": "6 O (2 at 2.77 and 4 at 2.82 Å)", "Na": "6 O (2 at 2.43 and 4 at 2.51 Å) [NaO₆ octahedron, angles 75 to 105°]", "Np": "6 O (2 at 1.98 and 4 at 2.31 Å, the nearest two 180° apart) [NpO₆ octahedron, uneven bonds, angles 79 to 101°]", "O1": "1 Np at 1.98 Å, 2 Na at 2.51 Å and 3 Rb (2 at 2.82 and 1 at 3.16 Å)", "O2": "2 Np at 2.31 Å, 1 Na at 2.43 Å and 3 Rb (1 at 2.77 and 2 at 2.93 Å)"}, "shortest_distances_of_other_pairs_Å": {"Rb–Rb": 3.49, "Na–Np": 3.49, "Na–Na": 3.57, "Np–Np": 3.57, "Rb–Na": 3.78, "Rb–Np": 3.78}, "lowest_mixture_of_other_formulas": [{"formula": "Rb6NpO6", "space_group": "R-3", "share_of_atoms": 0.406, "formation_energy_eV_per_atom": -2.05, "structure_is_by_analogy": true}, {"formula": "Na2NpO3", "space_group": "C2/m", "share_of_atoms": 0.375, "formation_energy_eV_per_atom": -2.675, "structure_is_from": "Alexandria"}, {"formula": "Rb2NpO4", "space_group": "I4/mmm", "share_of_atoms": 0.219, "formation_energy_eV_per_atom": -2.655, "structure_is_from": "the Materials Project"}], "energy_above_that_mixture_meV_per_atom": -12}, "notes_on_the_results": {"notes": ["Another state ties with parallel spins, which are shown by convention.", "Through its 6 O, Na shares edges with 2 Na and 4 Np. Through its 6 O, Np shares edges with 4 Na and 2 Np. That count leaves out Rb.", "The magnetic order is undecided, since the lowest states are too close to rank with confidence.", "The gap depends on the order: in r²SCAN+U and on the same k-points, another state, with opposed spins and no net moment, has a gap that is 0.07 eV wider.", "Occupations of the f shells' natural orbitals, out of 1 for each spin, with U = 1 eV on Np: Np, majority 1.00, 0.98, 0.44, 0.20, 0.19, 0.09, 0.08 and minority 0.28, 0.15, 0.14, 0.08, 0.06, 0.04, 0.00. These 5f orbitals are found without spin–orbit coupling, which would mix them, so the real states are combinations of them.", "The electrons with a U may settle in several states, and this is the lowest that a search found in this cell.", "The band gap is indirect, from the zone-boundary point k = (0.5, 0, −0.5) to the zone-boundary point k = (0, 0, 0.5). Both edges of the gap belong to the majority spin. The least direct gap within one spin lies at the zone-boundary point k = (0, 0, 0.5). Here k is in the reciprocal axes of the conventional cell."]}, "run_times": {"relaxation_and_ground_state": ["The learned potential PET-OMat, first guess at the structure, which DFT may not use (8 atoms): 11 s on 4 vCPUs (AMD EPYC).", "r²SCAN+U single point, 18 runs: from 11 s (8 atoms, 36 k-points, spin-polarised, light settings) to 35 s (8 atoms, 72 k-points, spin-polarised) on 4 vCPUs (Intel Xeon), summing to 6.7 min.", "r²SCAN+U single point, 8 runs (spin-polarised): from 20 s (8 atoms, 288 k-points) to 50 s (32 atoms, 24 k-points, light settings) on 16 vCPUs (Intel Xeon), summing to 3.9 min.", "r²SCAN+U search for the lowest filling of the orbitals, 2 runs (8 atoms, spin-polarised, light settings): 12 s (24 k-points) and 28 s (16 k-points) on 4 vCPUs (Intel Xeon).", "r²SCAN+U relaxation (8 atoms, 72 k-points, spin-polarised, 7 steps): 21 s on 16 vCPUs (AMD EPYC).", "r²SCAN+U single point with band energies, 2 runs (8 atoms, 288 k-points, spin-polarised): 26 s (bands at 137 k-points) and 34 s (bands at 21 k-points) on 16 vCPUs (Intel Xeon).", "r²SCAN+U single point with band energies (8 atoms, 50 k-points, bands at 17 k-points, spin-polarised): 23 s on 4 vCPUs (Intel Xeon).", "r²SCAN+U+SOC single point with band energies, 2 runs (8 atoms, 50 k-points): 43 s (bands at 17 k-points) and 2.2 min (with a search for the band edges over many further k-points) on 16 vCPUs (Intel Xeon).", "Together these used 2.7 vCPU-hours."]}}